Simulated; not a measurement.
{"material": "amorphous SiO₂/largely crystalline HfO₂ with an oxide layer of 50% Dy and 50% Po", "family": "dipole layers between amorphous silica and largely crystalline hafnia", "design": {"dopant": "Dy", "codopant": "Po", "share": 50}, "added_cations_1e14_per_cm2": {"Dy": 3.63, "Po": 3.63}, "method": "Learned potentials made this structure. NEP89 quenched the two films, and PET-MAD relaxed them, and then, with every mass set to 25 u, melted the middle of the stack at 5000 K, held it at 3200 K for 4.5 ps, cooled it to 1400 K in 9 ps and then to 100 K, and relaxed it. r²SCAN in our DFT code at 500 eV (PAW, Γ point, dipole correction) then relaxed it for up to 12 steps, towards 0.12 eV/Å. Atoms tagged 0 stayed where the potentials put them, and those tagged 2 moved as one body. The undoped stacks' and crystalline oxides' values were calculated beforehand in our DFT code, with the same PAW files. A threshold shift is the vacuum step of a blank, which is the same stack with a layer of HfO₂, less this stack's. The learned potential is poor for open 4f shells, so it melted Y in place of Dy, and only the DFT relaxation tells the two apart. There Dy is trivalent, with its 4f electrons held in the core, so their levels are left out of the gap.", "check_against_measurements": "This method missed its check: for six elements, differences between mean shifts were 0.32 V off, where 0.25 was allowed and predicting no change gives 0.44. That supports a large change's direction, and not its size. The other quantities are unchecked. Measured with Dy alone, in other stacks: about −0.25 V from a 1 nm cap, of which an unknown share reached the interface (Van Elshocht et al., Journal of Vacuum Science and Technology B 27, 209, 2009). No measured shift was compared for Po.", "limits": "There is no silicon channel, gate metal or fixed charge, and the layer was put at the interface by hand. The potentials have no explicit long-range electrostatics. PET-MAD's energies favour large dipoles more than r²SCAN's do, so it probably exaggerates differences between layers. The slab's free faces can set its gap. The melt's height is fixed by an assumed volume for each oxide, which the added thickness mostly repeats.", "note": "This is one small glass. Its step scatters from glass to glass by 0.6 to 1.2 V, depending on the layer, so only the mean of many is a prediction. A state's shares are as our DFT code divides it among the atoms, and another division would give other shares.", "caution": "Some of these results are doubtful; see the notes after them.", "zero_of_the_shifts": "The blank only adds HfO₂ to HfO₂, which should shift nothing, yet its vacuum step lies 0.26 ± 0.05 V from that of the stack with no layer, for an unknown cause. So the zero of these shifts is unsure by about that much, and those from the blank were mostly more negative than the measured ones.", "threshold_shift_of_all_cells_V": {"mean": -0.681, "standard_error": 0.073, "cells": 126, "mean_from_the_stack_with_no_layer": -0.402}, "r2SCAN": {"vacuum_step_hafnia_less_silica_eV": 0.341, "slab_gap_eV": 1.979, "highest_filled_state_shares": {"O": 0.96, "Si": 0.0, "Hf": 0.04, "Po": 0.0, "Dy": 0.0}, "lowest_empty_state_shares": {"O": 0.45, "Si": 0.03, "Hf": 0.0, "Po": 0.5, "Dy": 0.01}, "threshold_shift_V": -2.001, "largest_force_left_eV_per_angstrom": 0.059, "dopants": {"Dy": {"effective_coordination_number": 5.33, "oxygen_bond_angstrom": 2.273, "share_of_its_oxygens_on_Si": 0.32, "share_of_its_oxygens_on_Hf": 0.74}, "Po": {"effective_coordination_number": 3.96, "oxygen_bond_angstrom": 2.103, "share_of_its_oxygens_on_Si": 0.5, "share_of_its_oxygens_on_Hf": 0.44}}, "Si_O_Si_bridges": 41, "oxygens_on_one_Si": 14, "O_O_bonds": 0}, "structure_from_the_learned_potentials": {"cell_angstrom": [10.5, 10.5, 29.0], "elements": "O O O O O O Si O O O O Si O Si O O O O O O Si Si O O O Si O O Si Si O O Si O O O Si Si O O O Si O Si O Si O O O O O Si Si Si O O Si Si O Si O Si O Si O O O Si O O O Si O Hf Hf O O Hf O Hf Hf O O Hf O O Hf O O O O O Hf Hf Hf O O O O O O Hf O Hf O O O Hf O Hf O Hf Hf Hf O O Hf O O O O O O Hf O O O O O O O O Hf O O O Hf Hf O O Hf Hf O O Po O Dy Dy Po O O O O Po O Po Dy O O O O O O Dy O O", "tags": "0111001010010010101010111001010000101100101101000110011100100100110111011222112211222222211111112221222212221112211111212111122211211221212221111111111111111111111111", "positions_angstrom": [[5.513, 0.102, 5.389], [9.563, 0.694, 9.666], [7.958, 7.104, 12.065], [6.618, 6.934, 9.853], [1.048, 9.253, 6.152], [4.401, 6.578, 8.277], [4.326, 3.481, 9.46], [0.268, 1.223, 5.348], [6.497, 7.079, 14.797], [9.171, 1.807, 7.334], [7.974, 6.078, 5.22], [3.375, 8.76, 14.015], [6.774, 4.021, 6.198], [9.333, 6.546, 7.961], [9.602, 9.153, 13.964], [2.059, 8.61, 8.466], [8.27, 8.988, 10.315], [5.366, 3.629, 8.28], [9.22, 6.618, 9.587], [2.837, 3.448, 8.839], [5.315, 7.557, 9.162], [8.251, 4.642, 5.998], [4.684, 4.563, 10.646], [6.964, 4.526, 15.204], [6.33, 3.01, 12.189], [6.03, 10.327, 8.403], [4.247, 4.987, 6.235], [5.816, 0.003, 10.064], [10.263, 1.562, 8.486], [2.751, 8.638, 9.958], [8.074, 7.434, 7.407], [4.642, 2.486, 5.98], [9.298, 1.867, 5.714], [9.106, 3.44, 5.276], [0.025, 9.667, 11.616], [2.879, 0.58, 5.888], [4.338, 0.579, 10.67], [2.835, 2.133, 12.483], [4.71, 0.629, 7.862], [7.489, 8.835, 5.293], [3.91, 0.906, 12.234], [4.408, 0.924, 6.272], [8.251, 0.597, 11.912], [0.377, 8.868, 13.023], [7.22, 0.104, 7.349], [5.103, 4.088, 12.152], [5.75, 8.758, 8.166], [9.016, 5.047, 7.387], [2.831, 7.26, 6.332], [2.001, 2.418, 11.11], [4.246, 8.035, 10.243], [1.318, 0.357, 6.268], [1.547, 7.996, 7.059], [1.59, 3.494, 9.962], [3.778, 3.453, 12.836], [0.248, 2.938, 9.209], [7.268, 7.373, 5.973], [4.265, 6.544, 6.655], [3.791, 9.631, 15.34], [5.257, 3.793, 6.667], [1.049, 0.831, 7.805], [5.867, 5.582, 14.594], [5.643, 7.14, 6.013], [7.098, 10.354, 5.737], [4.549, 2.082, 10.161], [3.067, 10.23, 10.15], [0.276, 7.023, 7.341], [9.201, 10.183, 10.877], [4.665, 5.284, 15.614], [1.854, 7.81, 11.014], [8.124, 0.929, 5.076], [8.062, 7.35, 10.496], [0.329, 3.736, 18.268], [0.535, 1.877, 23.494], [0.536, 7.132, 23.492], [5.788, 3.03, 23.915], [0.612, 9.663, 18.195], [4.263, 5.856, 19.807], [9.29, 8.282, 23.916], [9.287, 9.717, 22.388], [9.169, 2.695, 17.628], [4.085, 4.772, 18.095], [2.281, 8.28, 23.918], [7.535, 7.134, 23.497], [7.535, 0.628, 21.907], [4.035, 0.628, 21.905], [2.286, 4.466, 22.395], [5.786, 8.282, 23.924], [9.286, 5.84, 23.865], [2.1, 4.328, 16.422], [5.829, 4.629, 20.191], [5.734, 9.841, 20.282], [7.37, 7.764, 16.637], [0.487, 0.441, 19.726], [7.461, 5.658, 19.523], [9.194, 4.878, 20.26], [7.539, 3.354, 22.1], [4.036, 5.879, 21.91], [0.539, 5.871, 21.912], [8.475, 7.41, 18.589], [0.537, 3.345, 22.103], [4.035, 7.13, 23.496], [5.783, 0.59, 23.862], [2.285, 9.715, 22.387], [1.921, 1.63, 18.888], [0.536, 8.595, 22.094], [2.288, 5.838, 23.866], [5.787, 4.471, 22.391], [6.444, 6.178, 17.583], [2.928, 2.956, 17.796], [6.189, 7.213, 20.032], [5.785, 9.718, 22.393], [9.29, 4.468, 22.394], [0.584, 5.073, 19.629], [3.812, 10.313, 17.9], [9.477, 1.562, 19.14], [1.117, 3.022, 15.238], [7.639, 3.967, 18.126], [2.284, 3.027, 23.923], [6.51, 9.168, 17.839], [4.036, 3.353, 22.106], [0.303, 7.195, 12.934], [8.957, 9.276, 16.619], [3.953, 9.279, 19.51], [2.236, 9.724, 20.321], [9.285, 0.587, 23.86], [4.037, 8.602, 22.107], [0.535, 0.621, 21.909], [4.926, 2.463, 17.304], [1.439, 8.091, 16.266], [7.535, 5.88, 21.912], [9.168, 6.7, 16.081], [7.414, 8.871, 19.71], [9.286, 3.03, 23.92], [5.784, 5.84, 23.865], [2.581, 1.894, 16.164], [7.536, 1.884, 23.49], [10.403, 7.955, 17.453], [7.535, 8.602, 22.106], [2.284, 0.585, 23.859], [4.035, 1.88, 23.491], [5.903, 4.233, 17.058], [9.707, 3.811, 15.751], [9.217, 9.612, 20.275], [9.3, 5.316, 14.467], [0.83, 4.839, 13.978], [2.863, 6.383, 16.53], [1.995, 10.325, 16.586], [8.775, 0.297, 15.26], [7.655, 1.442, 16.66], [1.296, 4.929, 10.635], [10.494, 1.42, 16.207], [3.073, 7.154, 14.292], [1.957, 6.135, 12.354], [4.613, 8.81, 12.967], [8.236, 2.672, 11.534], [6.679, 8.576, 13.164], [1.857, 9.349, 13.539], [6.886, 9.65, 15.1], [5.538, 5.392, 13.012], [1.749, 2.006, 13.636], [9.08, 3.163, 13.188], [3.651, 7.449, 18.74], [5.522, 0.302, 16.617], [2.488, 4.727, 20.216], [0.904, 6.556, 18.447]]}, "structure_after_r2SCAN": {"cell_angstrom": [10.5, 10.5, 29.0], "elements": "O O O O O O Si O O O O Si O Si O O O O O O Si Si O O O Si O O Si Si O O Si O O O Si Si O O O Si O Si O Si O O O O O Si Si Si O O Si Si O Si O Si O Si O O O Si O O O Si O Hf Hf O O Hf O Hf Hf O O Hf O O Hf O O O O O Hf Hf Hf O O O O O O Hf O Hf O O O Hf O Hf O Hf Hf Hf O O Hf O O O O O O Hf O O O O O O O O Hf O O O Hf Hf O O Hf Hf O O Po O Dy Dy Po O O O O Po O Po Dy O O O O O O Dy O O", "tags": "0111001010010010101010111001010000101100101101000110011100100100110111011222112211222222211111112221222212221112211111212111122211211221212221111111111111111111111111", "positions_angstrom": [[5.513, 0.102, 5.389], [9.514, 0.686, 9.62], [8.002, 7.083, 12.055], [6.636, 6.917, 9.832], [1.048, 9.253, 6.152], [4.401, 6.578, 8.277], [4.319, 3.476, 9.453], [0.268, 1.223, 5.348], [6.624, 7.148, 14.651], [9.171, 1.807, 7.334], [7.974, 6.078, 5.22], [3.464, 8.81, 13.88], [6.774, 4.021, 6.198], [9.333, 6.546, 7.961], [9.714, 9.279, 13.838], [2.059, 8.61, 8.466], [8.249, 8.981, 10.325], [5.366, 3.629, 8.28], [9.232, 6.618, 9.578], [2.837, 3.448, 8.839], [5.327, 7.55, 9.162], [8.251, 4.642, 5.998], [4.68, 4.56, 10.622], [7.092, 4.586, 15.007], [6.301, 2.989, 12.196], [6.03, 10.327, 8.403], [4.247, 4.987, 6.235], [5.847, 0.016, 10.06], [10.263, 1.562, 8.486], [2.767, 8.644, 9.955], [8.074, 7.434, 7.407], [4.642, 2.486, 5.98], [9.298, 1.867, 5.714], [9.106, 3.44, 5.276], [0.071, 9.656, 11.488], [2.879, 0.58, 5.888], [4.358, 0.584, 10.665], [2.829, 2.13, 12.448], [4.71, 0.629, 7.862], [7.489, 8.835, 5.293], [3.938, 0.93, 12.22], [4.408, 0.924, 6.272], [8.27, 0.611, 11.877], [0.471, 8.899, 12.917], [7.22, 0.104, 7.349], [5.089, 4.087, 12.131], [5.75, 8.758, 8.166], [9.016, 5.047, 7.387], [2.831, 7.26, 6.332], [2.016, 2.379, 11.062], [4.264, 8.039, 10.232], [1.318, 0.357, 6.268], [1.547, 7.996, 7.059], [1.588, 3.498, 9.962], [3.745, 3.474, 12.804], [0.232, 2.933, 9.218], [7.268, 7.373, 5.973], [4.265, 6.544, 6.655], [3.893, 9.652, 15.207], [5.257, 3.793, 6.667], [1.049, 0.831, 7.805], [5.973, 5.659, 14.463], [5.643, 7.14, 6.013], [7.098, 10.354, 5.737], [4.586, 2.079, 10.14], [3.096, 10.236, 10.127], [0.276, 7.023, 7.341], [9.207, 10.179, 10.85], [4.799, 5.371, 15.503], [1.897, 7.822, 11.012], [8.124, 0.929, 5.076], [8.075, 7.336, 10.494], [0.594, 3.727, 18.076], [0.739, 1.884, 23.3], [0.739, 7.139, 23.298], [5.992, 3.037, 23.721], [0.774, 9.673, 18.045], [4.475, 5.895, 19.643], [9.493, 8.289, 23.722], [9.49, 9.724, 22.194], [9.34, 2.721, 17.549], [4.259, 4.817, 17.934], [2.484, 8.286, 23.724], [7.739, 7.14, 23.303], [7.739, 0.635, 21.713], [4.238, 0.635, 21.711], [2.489, 4.473, 22.201], [5.99, 8.288, 23.73], [9.49, 5.846, 23.671], [2.262, 4.426, 16.247], [6.022, 4.644, 19.99], [5.944, 9.88, 20.094], [7.511, 7.777, 16.518], [0.676, 0.446, 19.583], [7.658, 5.672, 19.377], [9.404, 4.882, 20.046], [7.743, 3.361, 21.906], [4.239, 5.886, 21.716], [0.742, 5.878, 21.718], [8.654, 7.431, 18.409], [0.741, 3.352, 21.909], [4.239, 7.137, 23.302], [5.986, 0.597, 23.668], [2.488, 9.722, 22.193], [2.1, 1.607, 18.69], [0.739, 8.602, 21.9], [2.492, 5.844, 23.672], [5.991, 4.477, 22.197], [6.604, 6.214, 17.426], [3.052, 3.037, 17.667], [6.352, 7.236, 19.852], [5.989, 9.725, 22.198], [9.493, 4.475, 22.2], [0.79, 5.109, 19.438], [4.006, 10.327, 17.762], [9.669, 1.621, 19.056], [1.219, 3.094, 15.16], [7.815, 4.026, 17.949], [2.487, 3.034, 23.729], [6.686, 9.2, 17.672], [4.24, 3.36, 21.912], [0.369, 7.231, 12.91], [9.109, 9.306, 16.474], [4.158, 9.292, 19.369], [2.426, 9.728, 20.127], [9.488, 0.594, 23.666], [4.24, 8.608, 21.913], [0.739, 0.628, 21.714], [5.062, 2.514, 17.12], [1.577, 8.166, 16.078], [7.738, 5.887, 21.718], [9.303, 6.724, 15.879], [7.605, 8.902, 19.562], [9.49, 3.036, 23.726], [5.987, 5.846, 23.671], [2.705, 1.98, 16.039], [7.74, 1.891, 23.296], [10.574, 7.997, 17.284], [7.738, 8.608, 21.912], [2.488, 0.592, 23.665], [4.238, 1.887, 23.297], [6.048, 4.266, 16.914], [9.769, 3.816, 15.58], [9.428, 9.616, 20.078], [9.354, 5.334, 14.337], [0.909, 4.868, 13.852], [3.002, 6.458, 16.472], [2.167, 10.412, 16.516], [8.915, 0.36, 15.186], [7.808, 1.486, 16.589], [1.344, 4.92, 10.643], [10.623, 1.455, 16.124], [3.156, 7.188, 14.112], [2.014, 6.155, 12.383], [4.706, 8.877, 12.834], [8.112, 2.636, 11.358], [6.776, 8.703, 13.07], [1.962, 9.39, 13.375], [7.006, 9.783, 14.942], [5.543, 5.424, 12.913], [1.733, 1.976, 13.58], [9.129, 3.298, 12.815], [3.828, 7.476, 18.561], [5.688, 0.366, 16.499], [2.681, 4.733, 20.004], [1.115, 6.532, 18.172]]}, "notes_on_the_results": {"known_limit": "Where our DFT code holds a lanthanide's 4f shell in the core, it uses pslibrary's PAW files with an added f projector. That projector was set by agreement with VASP, so a repeat in VASP isn't wholly independent. "}, "run_times": ["melt and quench of 2 cells with the learned potential PET-MAD, 64 runs (166 atoms): 2,064 to 7,037 s each on 4 vCPUs (AMD EPYC, Intel Xeon).", "r²SCAN relaxation in our DFT code, 128 runs (166 atoms): 518 to 2,985 s each on 16 vCPUs (AMD EPYC, Intel Xeon).", "HSE06 single point in our DFT code, 4 runs (166 atoms): 875 to 1,582 s each on 16 vCPUs (AMD EPYC, Intel Xeon)."]}